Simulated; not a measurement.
{"formula": "CsLiZnCl4", "space_group": "P2_1/m", "property": "relaxed structure and formation energy", "method": {"name": "r²SCAN+rVV10", "program": "dft"}, "notes": ["A learned potential took the relaxation's first steps, and DFT finished it. No distortion of lower symmetry was looked for, except any that an order of spins or orbitals brings, so the crystal may be unstable against one.", "The hull is built from a list of measured and predicted phases of these elements, in the same method. Most of those were relaxed by a learned potential and then loosely by DFT, which in a few left the potential's cell as it was.", "A label such as Cl1 counts that element's sites, in the structure's order.", "The formation energy is relative to bcc Cs, bcc Li, hcp Zn and Cl₂ molecules.", "Our list of phases has no other structure of this formula, so none was compared.", "The gap of a halide in r²SCAN+rVV10 is typically 25 to 35% too narrow, by our tests."], "values": {"formation_energy_eV_per_atom": -1.912, "energy_above_hull_meV_per_atom": 29, "cohesive_energy_eV_per_atom": 3.25, "band_gap_eV": 5.0, "gap_is_direct": true, "least_direct_gap_eV": 5.0, "density_g_per_cm3": 3.14, "volume_Å3_per_atom": 26.25, "magnetic_order": "none", "dimensions_of_bonding": 3, "is_polar": false, "nearest_neighbours_Å": {"Zn–Cl": 2.22, "Li–Cl": 2.33, "Cs–Cl": 3.35}, "neighbours": {"Cs": "11 Cl at 3.35 to 4.04 Å and 1 Zn at 4.01 Å", "Li": "5 Cl (1 at 2.33, 2 at 2.53 and 2 at 2.67 Å) [LiCl₅ square pyramid]", "Zn": "4 Cl (1 at 2.22, 1 at 2.23 and 2 at 2.30 Å) [ZnCl₄ tetrahedron, angles 98 to 116°]", "Cl1": "1 Zn at 2.22 Å, 1 Li at 2.33 Å and 1 Cs at 3.35 Å", "Cl2": "1 Zn at 2.23 Å and 4 Cs (1 at 3.43, 1 at 3.44 and 2 at 3.54 Å)", "Cl3": "1 Zn at 2.30 Å, 2 Li at 2.53 and 2.67 Å and 3 Cs (1 at 3.69, 1 at 4.01 and 1 at 4.04 Å)"}, "shortest_distances_of_other_pairs_Å": {"Li–Zn": 3.03, "Li–Li": 3.8}, "lowest_mixture_of_other_formulas": [{"formula": "CsZnCl3", "space_group": "Pnma", "share_of_atoms": 0.714, "formation_energy_eV_per_atom": -1.867, "structure_is_from": "our own calculations"}, {"formula": "LiCl", "space_group": "Fm-3m", "share_of_atoms": 0.286, "formation_energy_eV_per_atom": -2.126, "structure_is_from": "the Materials Project"}], "energy_above_that_mixture_meV_per_atom": 29}, "structure": {"cell": {"a": 5.893, "b": 7.028, "c": 9.221, "beta": 105.73}, "sites": [["Cs", "2e", 0.2418, 0.25, 0.3947], ["Li", "2e", 0.6241, 0.25, 1.0053], ["Zn", "2e", 0.1247, 0.25, 0.8033], ["Cl", "2e", 0.0254, 0.25, 0.0194], ["Cl", "2e", 0.8254, 0.25, 0.5944], ["Cl", "4f", 0.3807, 0.0041, 0.8014]], "relaxed_in": "r²SCAN+rVV10", "before_relaxation": {"source": "a calculated one from the Alexandria database", "space_group": "P2_1/m", "cell": {"a": 6.106, "b": 7.218, "c": 9.63, "beta": 106.04}, "sites": [["Cs", "2e", 0.2403, 0.25, 0.3762], ["Li", "2e", 0.6193, 0.25, 0.9987], ["Zn", "2e", 0.1231, 0.25, 0.8008], ["Cl", "2e", 0.0083, 0.25, 0.0043], ["Cl", "2e", 0.8423, 0.25, 0.5904], ["Cl", "4f", 0.376, 0.0063, 0.8104]]}}, "notes_on_the_results": {"notes": ["Through its 5 Cl, Li shares edges with 2 Li and 1 Zn, and corners with 3 Zn. Through its 4 Cl, Zn shares an edge with 1 Li, and corners with 3 Li. That count leaves out Cs.", "No moments survive from a start with parallel spins.", "The band gap is direct, at Γ. The valence bands are as high at the zone-boundary point k = (0, 0, 0.5), to within 0.01 eV. Here k is in the reciprocal axes of the conventional cell."], "on_the_method": {"known_error": "On compounds with a large volume per atom in our tests, it missed measured formation enthalpies by 0.06 eV per atom and volumes by 1.7% on average. Its competing phases and elements may have used any of our builds. Put on one zero, their energies agreed within 0.13 meV per atom in nine of ten, but about one magnetic run in fifty ended in another state."}}, "run_times": {"relaxation_and_ground_state": ["The learned potential PET-MAD, first guess at the structure, which DFT may not use (14 atoms): 9 s on 4 vCPUs (AMD EPYC).", "r²SCAN+rVV10 single point (14 atoms, 24 k-points, spin-polarised): 23 s on 4 vCPUs (Intel Xeon).", "r²SCAN+rVV10 single point (14 atoms, 112 k-points): 10 s on 16 vCPUs (Intel Xeon).", "r²SCAN+rVV10 relaxation (14 atoms, 24 k-points, 7 steps): 19 s on 16 vCPUs (Intel Xeon).", "r²SCAN+rVV10 single point with band energies, 2 runs (14 atoms, 24 k-points): 9 s (bands at 21 k-points) and 17 s (bands at 76 k-points) on 16 vCPUs (Intel Xeon).", "Together these used 17 vCPU-minutes."]}}